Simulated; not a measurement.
{"formula": "CaGa2O4", "space_group": "Fd-3m", "property": "relaxed structure and formation energy", "method": {"name": "r²SCAN", "program": "dft", "known_error": "On oxides and halides in our tests, it missed measured formation enthalpies by 0.07 eV per atom and volumes by 1% on average. Its competing phases and elements may have used any of our builds. Put on one zero, their energies agreed within 0.13 meV per atom in nine of ten, but about one magnetic run in fifty ended in another state."}, "notes": ["A learned potential took the relaxation's first steps, and DFT finished it. No distortion of lower symmetry was looked for, except any that an order of spins or orbitals brings, so the crystal may be unstable against one.", "The hull is built from a list of measured and predicted phases of these elements, in the same method. Most of those were relaxed by a learned potential and then loosely by DFT, which in a few left the potential's cell as it was.", "The formation energy is relative to fcc Ca, α-Ga and O₂ molecules.", "The gap in r²SCAN is typically 20 to 30% too narrow, by our tests."], "structure": {"origin_choice": 2, "cell": {"a": 8.689}, "sites": [["Ca", "8a", 0.125, 0.125, 0.125], ["Ga", "16d", 0.5, 0.5, 0.5], ["O", "32e", 0.2685, 0.2685, 0.2685]], "relaxed_in": "r²SCAN", "before_relaxation": {"source": "a calculated one from the Open Quantum Materials Database", "space_group": "Fd-3m", "origin_choice": 2, "cell": {"a": 8.72}, "sites": [["Ca", "8a", 0.125, 0.125, 0.125], ["Ga", "16d", 0.5, 0.5, 0.5], ["O", "32e", 0.2677, 0.2677, 0.2677]]}}, "values": {"formation_energy_eV_per_atom": -2.366, "energy_above_hull_meV_per_atom": 93, "cohesive_energy_eV_per_atom": 5.1, "band_gap_eV": 3.47, "gap_is_direct": false, "least_direct_gap_eV": 3.59, "density_g_per_cm3": 4.93, "volume_Å3_per_atom": 11.71, "magnetic_order": "none", "dimensions_of_bonding": 3, "is_polar": false, "nearest_neighbours_Å": {"Ga–O": 2.02, "Ca–O": 2.16}, "neighbours": {"Ca": "4 O at 2.16 Å [CaO₄ tetrahedron]", "Ga": "6 O at 2.02 Å [GaO₆ octahedron, angles 81 to 99°]", "O": "3 Ga at 2.02 Å and 1 Ca at 2.16 Å"}, "shortest_distances_of_other_pairs_Å": {"Ga–Ga": 3.07, "Ca–Ga": 3.6, "Ca–Ca": 3.76}, "lowest_mixture_of_other_formulas": [{"formula": "Ca3Ga4O9", "space_group": "Cmm2", "share_of_atoms": 0.571, "formation_energy_eV_per_atom": -2.57, "structure_is_from": "the Materials Project"}, {"formula": "CaGa4O7", "space_group": "C2/c", "share_of_atoms": 0.429, "formation_energy_eV_per_atom": -2.306, "structure_is_from": "the Materials Project"}], "energy_above_that_mixture_meV_per_atom": 91}, "measured": ["Measured on CaGa2O4 (P21/c): volume 13.29 Å³/atom (diffraction)."], "notes_on_the_results": {"notes": ["Through its 4 O, Ca shares corners with 12 Ga. Through its 6 O, Ga shares edges with 6 Ga, and corners with 6 Ca.", "The crystal lies 93 meV per atom above another structure of this formula, a measured one (COD 2002270) in space group Pna2_1. That structure has a formation energy of −2.459 eV per atom and 13.0 Å³ per atom, and is listed with 56 atoms in its primitive cell. On its own mesh of k-points, that structure's gap is 3.8 eV in r²SCAN.", "No moments survive from a start with parallel spins.", "The band gap is indirect, from X to Γ. The least direct gap lies at Γ."]}, "run_times": {"relaxation_and_ground_state": ["The learned potential PET-MAD, first guess at the structure, which DFT may not use (14 atoms): 18 s on 4 vCPUs (AMD EPYC).", "r²SCAN single point, 2 runs (14 atoms): 9 s (6×6×6 k-mesh) and 10 s (4×4×4 k-mesh, spin-polarised) on 4 vCPUs (Intel Xeon).", "r²SCAN relaxation (14 atoms, 4×4×4 k-mesh, 4 steps): 8 s on 4 vCPUs (Intel Xeon).", "r²SCAN single point with band energies, 3 runs (14 atoms, 4×4×4 k-mesh): from 9 s (bands at 11 k-points) to 11 s (bands at 6 k-points) on 4 vCPUs (Intel Xeon), summing to 31 s.", "Together these used 5.1 vCPU-minutes."]}}